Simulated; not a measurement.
{"formula": "Sr2GaGe3", "space_group": "Cm", "property": "relaxed structure and formation energy", "method": {"name": "r²SCAN", "program": "dft", "known_error": "On alloys and other crystals with few anions or none in our tests, it missed measured formation enthalpies by 0.05 eV per atom and volumes by 1.5% on average. Its competing phases and elements may have used any of our builds. Put on one zero, their energies agreed within 0.13 meV per atom in nine of ten, but about one magnetic run in fifty ended in another state."}, "notes": ["DFT took every step of the relaxation. No distortion of lower symmetry was looked for, except any that an order of spins or orbitals brings, so the crystal may be unstable against one.", "The hull is built from a list of measured and predicted phases of these elements, in the same method. Most of those were relaxed by a learned potential and then loosely by DFT, which in a few left the potential's cell as it was.", "The states at the Fermi level are averaged over about 0.1 eV.", "A label such as Sr1 counts that element's sites, in the structure's order.", "The formation energy is relative to fcc Sr (ferromagnetic in r²SCAN, unlike the real metal; the moments lower that metal by about 8 meV per Sr atom), α-Ga and diamond Ge.", "Our list of phases has no other structure of this formula, so none was compared."], "caution": "Some of these results are doubtful; see the notes after them.", "structure": {"cell": {"a": 12.355, "b": 4.174, "c": 7.228, "beta": 125.63}, "sites": [["Sr", "2a", 0, 0, 0], ["Sr", "2a", 0.4975, 0, 0.4965], ["Ga", "2a", 0.2109, 0, 0.879], ["Ge", "2a", 0.2916, 0, 0.6266], ["Ge", "2a", 0.7062, 0, 0.3707], ["Ge", "2a", 0.7861, 0, 0.1167]], "relaxed_in": "r²SCAN", "before_relaxation": {"source": "a calculated one from the Alexandria database", "space_group": "Cm", "cell": {"a": 12.046, "b": 4.33, "c": 7.812, "beta": 130.34}, "sites": [["Sr", "2a", 0, 0, 0], ["Sr", "2a", 0.4904, 0, 0.4886], ["Ga", "2a", 0.2352, 0, 0.898], ["Ge", "2a", 0.252, 0, 0.5948], ["Ge", "2a", 0.7408, 0, 0.4088], ["Ge", "2a", 0.7508, 0, 0.0788]]}}, "values": {"formation_energy_eV_per_atom": -0.581, "energy_above_hull_meV_per_atom": 23, "cohesive_energy_eV_per_atom": 3.59, "band_gap_eV": 0.0, "states_at_fermi_level_per_eV_per_atom": 0.33, "unenhanced_sommerfeld_coefficient_mJ_per_K2_per_mol_of_atoms": 0.77, "density_g_per_cm3": 5.07, "volume_Å3_per_atom": 25.25, "magnetic_order": "none", "dimensions_of_bonding": 3, "is_polar": true, "nearest_neighbours_Å": {"Ga–Ge": 2.51, "Ge–Ge": 2.54, "Sr–Ge": 3.17}, "neighbours": {"Sr1": "5 Ge (2 at 3.17, 2 at 3.19 and 1 at 3.21 Å) and 1 Ga at 3.19 Å [4 more Ge at 3.75 to 3.83 Å]", "Sr2": "4 Ge (2 at 3.19 and 2 at 3.22 Å) and 2 Ga at 3.23 Å [5 more Ge at 3.77 to 3.80 Å]", "Ga": "3 Ge (2 at 2.51 and 1 at 2.54 Å) and 3 Sr (1 at 3.19 and 2 at 3.23 Å)", "Ge1": "1 Ga at 2.54 Å, 2 Ge at 2.57 Å and 3 Sr at 3.19 Å [3 more Sr at 3.80 to 3.81 Å]", "Ge2": "3 Ge (1 at 2.54 and 2 at 2.57 Å) and 3 Sr (2 at 3.17 and 1 at 3.19 Å) [3 more Sr at 3.79 to 3.83 Å]", "Ge3": "2 Ga at 2.51 Å, 1 Ge at 2.54 Å and 3 Sr (1 at 3.21 and 2 at 3.22 Å) [3 more Sr at 3.75 to 3.77 Å]"}, "lowest_mixture_of_other_formulas": [{"formula": "SrGe2", "space_group": "P-3m1", "share_of_atoms": 0.5, "formation_energy_eV_per_atom": -0.572, "structure_is_from": "the Materials Project"}, {"formula": "SrGaGe", "space_group": "P6_3/mmc", "share_of_atoms": 0.5, "formation_energy_eV_per_atom": -0.636, "structure_is_from": "the Materials Project"}], "energy_above_that_mixture_meV_per_atom": 23}, "notes_on_the_results": {"notes": ["The crystal's relaxation moved far from the starting structure.", "Started from a learned potential's guess instead, DFT relaxes the crystal into another form, which isn't clearly lower.", "No moments survive from a start with parallel spins."]}, "run_times": {"relaxation_and_ground_state": ["The learned potential PET-MAD, first guess at the structure, which DFT may not use (6 atoms): 15 s on 4 vCPUs (AMD EPYC).", "r²SCAN single point, 7 runs (6 atoms): from 9 s (240 k-points, light settings) to 20 s (576 k-points) on 4 vCPUs (AMD EPYC), summing to 98 s.", "r²SCAN relaxation, 5 runs (6 atoms): from 12 s (270 k-points, 5 steps) to 27 s (270 k-points, 10 steps) on 16 vCPUs (AMD EPYC), summing to 1.7 min.", "r²SCAN relaxation, 2 runs (6 atoms, 108 k-points): 10 s (2 steps) and 28 s (14 steps) on 4 vCPUs (AMD EPYC).", "r²SCAN single point with band energies (6 atoms, 288 k-points, bands at 418 k-points): 20 s on 16 vCPUs (AMD EPYC).", "Together these used 43 vCPU-minutes."]}}